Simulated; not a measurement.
{"reaction": "[Ni(H₂O)₆]²⁺ + C₃H₄N₂ ⇌ [Ni(C₃H₄N₂)(H₂O)₅]²⁺ + H₂O", "what": "Binding of C₃H₄N₂, to give Ni(II) with 1 × imidazole, at a net charge of +2", "ligand": {"name": "imidazole", "as_a_neutral_molecule": "C₃H₄N₂", "SMILES_without_its_movable_protons,_and_with_its_donors_numbered": "c1c[n-:1]c[n:2]1"}, "about": "An equilibrium in water at 25 °C and infinite dilution, of the sort that decides what wet etches, cleans and polishes dissolve and keep in solution. A complex here has one central atom, and is given in its lowest form found, with whatever number of bound waters that has. Ions and ligands are crossed to fill series, so many of these species would really precipitate, polymerise or react further, or form too slowly to be seen, and none of that is considered.", "series": ["Binding of C₃H₄N₂, to give M(II) with 1 × imidazole, at a net charge of +2", "Binding of L, with a charge of 0, to give Ni(II) with 1 × L, at a net charge of +2", "Binding of C₃H₄N₂, to give Ni(II) with n × imidazole, at a net charge of +2"], "method": {"solvent": "There are two models of the water, both inside a continuum. The fuller one gives each solute 12 explicit outer waters, beyond any that are bound to its centre. The other has no outer waters. The continuum has no hydrogen bonds, and hydrates small or highly charged ions too weakly, so without outer waters a reaction that neutralises charge is often too favourable by many powers of ten.", "structures": "The learned potential OrbMol-v2, with a cheap continuum and corrections from DFT, searched the number of bound waters, the donors, the protons' places, the shape and the conformation. The lowest forms were then relaxed in B3LYP-D4 by PySCF, in C-PCM water with SMD's radii, with def2-SVP on H to F, def2-TZVP on heavier atoms (less the main groups' f functions), and diffuse functions on N, chalcogens and halogens. They were ranked by their free energy in ωB97M-V, the main method, less 8 kJ/mol for each bound water, which is our estimate of its gain from outer waters. The lowest was given outer waters, as were any close second and any likely form with one or two more bound waters, which may last only among outer ones. The lowest of those was then taken, by that method and the potential's vibrations, or by DFT's own where those were in doubt. It's used in every method. The model with no outer waters uses the form from which that cluster was begun, which needn't be its own lowest. Except under its clusters, a species is described below as it is with no outer waters.", "outer_waters": "The learned potential searched about 250 arrangements of the outer waters on that form, and B3LYP-D4 relaxed the whole of the likeliest cluster in which the solute keeps its protons and ligands. Its vibrations are from one-sided differences of DFT's forces, less the potential's estimate of their anharmonic error. A solute X has the chemical potential of X(H₂O)₁₂, less that of (H₂O)₁₂ at a twelfth of the liquid's concentration. One minimum so stands for the liquid's many arrangements. Bound waters may come off as it relaxes, which leaves more than 12 outer ones, and those further ones are subtracted at water's own chemical potential. The solute's conformation isn't searched again among the waters, so it may keep an inner hydrogen bond that they would really open. A free ligand, or an ion with only water's ligands, usually has the mean of two or three independent searches. Any CCSD(T) value with outer waters is ωB97M-V's, plus what CCSD(T) changes in the reaction without them, in which each proton is for this counted as H₃O⁺ less H₂O. There is none if a species has another form among the waters.", "free_energies": "All methods share the terms for nuclear motion: a rigid rotor with B3LYP-D4's unscaled harmonic vibrations, from differences of its forces, with Grimme's free-rotor entropy for modes under about 100 cm⁻¹. Small imaginary wavenumbers, which waters' nearly free turns often give, count as real. The terms include the spin's multiplicity and the symmetry number, which for a complex and its clusters is that of its donors on the nearest ideal polyhedron, halved if it's chiral and its ligand isn't. A linear complex has the whole molecule's, if that is larger. Other forms, conformers and orbital degeneracy aren't counted. Solutes are at 1 mol/L, and water is the pure liquid.", "energies": "Final energies are single points by PySCF, in the def2-TZVPD basis with density fitting, in SMD's continuum of water at 25 °C, with SMD18's radii for Br and I and at least 2 Å for each metal. Elements past Kr have def2's scalar-relativistic core potentials, and there is no other relativity, no spin–orbit coupling and no counterpoise correction. The second continuum is C-PCM, with 1.2 times the van der Waals radii (1.32 Å for H, and at least 2.4 Å for metals) and no surface tensions. The values in a vacuum are on the same structures. There most ions with two or more negative charges don't bind their last electrons, which only the basis holds in. Open shells are unrestricted. Several fillings of the centre's open shell were tried where its levels lie close.", "water": "With outer waters, a water molecule's chemical potential is the step from (H₂O)₁₂ to (H₂O)₁₃, by the means of about 16 searches of each. Without them, it's that of one molecule in the continuum, at 55.34 mol/L.", "properties": "Charges, spins and Wiberg's bond orders are of ωB97M-V's orbitals in SMD, in intrinsic atomic orbitals that are built on the free atoms' Hartree–Fock orbitals. The frontier levels are that calculation's too, where the lowest empty one is often a diffuse state, and the dipole is about the centre of mass.", "tests": "Of 464 species that were searched again with twice the starts, 13 came out over 14 kJ/mol lower with outer waters, which is 2.5 powers of ten in a constant, and 13 as much higher. The largest fall was 25 kJ/mol. Of 925 searches of outer waters on ions that had several, 1 ended over 25 kJ/mol above their middle one, or the lower of two. Such a stray is left out, but wouldn't be noticed in a complex with a ligand, which nearly always has only one. In 189 reactions with no outer waters, ωB97M-V/def2-QZVPPD was 2.9 kJ/mol from the main method on average (4.2% of their free energies' mean size). In 189 reactions with no outer waters, ωB97M-V by Psi4 was 0.9 kJ/mol from the main method on average (1.3% of their free energies' mean size).", "runs": "The runs below include those on rival forms, whose warnings needn't apply to the forms that are used."}, "results": [{"model": "with 12 outer waters", "equation": "[Ni(H₂O)₆]²⁺ + C₃H₄N₂ ⇌ [Ni(C₃H₄N₂)(H₂O)₅]²⁺ + H₂O", "known_error": "Against 553 binding constants that were measured, or follow from measured constants, ωB97M-V's values with 12 outer waters were 2.5 powers of ten off on average (50% of their mean size), with a mean error of +1.8. The other methods' average misses were: PBE0-D3(BJ) 3.3, r²SCAN-D4 2.9, CCSD(T) 2.5 (on 131). Between like-charged cases that differ only in the ion or the ligand, the 2741 changes were off by 67% of their measured mean size, and 92% of the 1754 of a power of ten or more had the right sign. Within one oxidation state, the 2708 changes were off by 67% of their measured mean size, and 92% of the 1736 of a power of ten or more had the right sign. The check of ωB97M-V, whose marks were 2 powers of ten, 50% and 85%, was missed. For the 270 with a ligand that we class, like this one, as binding by one donor, the mean error was +0.3, with a standard deviation of 1.9. For the 78 with this case's charges, the mean error was +2.4, with a standard deviation of 1.8. For the 43 with this ion, the mean error was +3.4, with a standard deviation of 2.5. For the 24 with this ligand, the mean error was +1.0, with a standard deviation of 1.2.", "scatter": "Independent searches of one solute's outer waters scatter by about 6 kJ/mol, which here is a standard deviation of about 1.3 in the value.", "log₁₀ K of binding": {"ωB97M-V": 5.4, "PBE0-D3(BJ)": 4.7, "r²SCAN-D4": 4.7}, "agreement": "The 3 methods agree in sign, and span 0.7, or 13% of ωB97M-V's value. They share the structures and the model of the water, whose errors aren't in that spread."}, {"model": "with no outer waters", "equation": "[Ni(H₂O)₆]²⁺ + C₃H₄N₂ ⇌ [Ni(C₃H₄N₂)(H₂O)₅]²⁺ + H₂O", "known_error": "Against 553 binding constants that were measured, or follow from measured constants, ωB97M-V's values with no outer waters were 9.3 powers of ten off on average (185% of their mean size), with a mean error of +9.3. The other methods' average misses were: PBE0-D3(BJ) 10.0, r²SCAN-D4 10.1, LC-ωPBE-D3(BJ) 10.4, CCSD(T) 9.1 (on 188). Between like-charged cases that differ only in the ion or the ligand, the 2741 changes were off by 121% of their measured mean size, and 93% of the 1754 of a power of ten or more had the right sign. Within one oxidation state, the 2708 changes were off by 120% of their measured mean size, and 93% of the 1736 of a power of ten or more had the right sign. The check of ωB97M-V, whose marks were 2 powers of ten, 50% and 85%, was missed. For the 270 with a ligand that we class, like this one, as binding by one donor, the mean error was +6.9, with a standard deviation of 5.1. For the 78 with this case's charges, the mean error was +4.3, with a standard deviation of 3.5. For the 43 with this ion, the mean error was +9.3, with a standard deviation of 5.4. For the 24 with this ligand, the mean error was +1.2, with a standard deviation of 1.1.", "log₁₀ K of binding": {"ωB97M-V": 5.5, "PBE0-D3(BJ)": 6.1, "r²SCAN-D4": 5.8, "LC-ωPBE-D3(BJ)": 7.0}, "agreement": "The 4 methods agree in sign, and span 1.5, or 27% of ωB97M-V's value. They share the structures and the model of the water, whose errors aren't in that spread.", "in_another_continuum": {"ωB97M-V in C-PCM": 6.9}}], "free_energy's_parts_kJ_per_mol": {"ωB97M-V energy in a vacuum": -146.3, "ωB97M-V SMD solvation": 104.0, "B3LYP-D4 nuclear motion, with spin and symmetry": 10.7, "total with no outer waters": -31.7, "ωB97M-V change to the model with outer waters": 1.1, "total with 12 outer waters": -30.5}, "species": [{"species": "[Ni(H₂O)₆]²⁺", "spin": "triplet", "spins_tried": ["triplet"], "ωB97M-V_⟨S²⟩": 2.003, "coordination_number": 6, "shape": "octahedral", "bonds_to_the_centre": [{"donor": "H₂O", "B3LYP-D4_lengths_Å": [2.083, 2.084, 2.085, 2.086, 2.086, 2.088], "ωB97M-V_bond_orders": [0.17, 0.17, 0.17, 0.17, 0.17, 0.16]}], "ωB97M-V_charges_e": {"Ni": 1.42, "H₂O, on average": 0.1}, "ωB97M-V_spin_on_the_centre": 1.78, "most_positive_proton": {"on": "O", "ωB97M-V_charge_e": 0.436, "B3LYP-D4_bond_length_Å": 0.972}, "ωB97M-V_levels_eV": {"highest filled": -11.33, "lowest empty": 0.349}, "ωB97M-V_dipole_D": 3.65, "ωB97M-V_SMD_solvation_energy_kJ_per_mol": -916.6, "B3LYP-D4_zero_point_energy_kJ_per_mol": 390.5, "B3LYP-D4_symmetric_stretch_of_the_bonds_to_the_centre_cm⁻¹": 361, "symmetry_number": 24, "searched": {"relaxations by the learned potential": 264, "constitutions ranked by DFT": 7, "forms that DFT began to relax": 5}, "its_clusters_with_outer_waters": [{"hydrogen_bonds_given_to_the_outer_waters": 12, "hydrogen_bonds_taken_from_them": 6, "ωB97M-V_charge_on_them_e": 0.51, "B3LYP-D4_bonds_to_the_centre_Å": {"H₂O": [2.1, 2.103, 2.104, 2.112, 2.113, 2.114]}, "ωB97M-V_chemical_potential_less_that_with_no_outer_waters_kJ_per_mol": -19.2}, {"hydrogen_bonds_given_to_the_outer_waters": 12, "hydrogen_bonds_taken_from_them": 5, "ωB97M-V_charge_on_them_e": 0.55, "B3LYP-D4_bonds_to_the_centre_Å": {"H₂O": [2.098, 2.099, 2.101, 2.102, 2.119, 2.124]}, "ωB97M-V_chemical_potential_less_that_with_no_outer_waters_kJ_per_mol": -19.9}, {"hydrogen_bonds_given_to_the_outer_waters": 12, "hydrogen_bonds_taken_from_them": 5, "ωB97M-V_charge_on_them_e": 0.56, "B3LYP-D4_bonds_to_the_centre_Å": {"H₂O": [2.079, 2.094, 2.108, 2.108, 2.121, 2.14]}, "ωB97M-V_chemical_potential_less_that_with_no_outer_waters_kJ_per_mol": -19.3}]}, {"species": "C₃H₄N₂", "spin": "singlet", "the_ligands'_movable_protons_are_on": {"ring N": 1}, "most_positive_proton": {"on": "N", "ωB97M-V_charge_e": 0.364, "B3LYP-D4_bond_length_Å": 1.018}, "ωB97M-V_most_negative_donor's_charge_e": -0.49, "ωB97M-V_levels_eV": {"highest filled": -8.855, "lowest empty": 1.302}, "ωB97M-V_dipole_D": 5.42, "ωB97M-V_SMD_solvation_energy_kJ_per_mol": -39.2, "B3LYP-D4_zero_point_energy_kJ_per_mol": 186.9, "symmetry_number": 1, "searched": {"relaxations by the learned potential": 132, "constitutions ranked by DFT": 1, "forms that DFT began to relax": 1}, "its_clusters_with_outer_waters": [{"hydrogen_bonds_given_to_the_outer_waters": 1, "hydrogen_bonds_taken_from_them": 1, "ωB97M-V_charge_on_them_e": -0.06, "ωB97M-V_chemical_potential_less_that_with_no_outer_waters_kJ_per_mol": 12.3}, {"hydrogen_bonds_given_to_the_outer_waters": 1, "hydrogen_bonds_taken_from_them": 2, "ωB97M-V_charge_on_them_e": -0.07, "ωB97M-V_chemical_potential_less_that_with_no_outer_waters_kJ_per_mol": 14.3}, {"hydrogen_bonds_given_to_the_outer_waters": 1, "hydrogen_bonds_taken_from_them": 2, "ωB97M-V_charge_on_them_e": -0.08, "ωB97M-V_chemical_potential_less_that_with_no_outer_waters_kJ_per_mol": 11.4}]}, {"species": "[Ni(C₃H₄N₂)(H₂O)₅]²⁺", "spin": "triplet", "spins_tried": ["triplet"], "ωB97M-V_⟨S²⟩": 2.003, "coordination_number": 6, "shape": "octahedral", "opposite_each_other": ["H₂O and H₂O", "H₂O and H₂O", "H₂O and ring N of C₃H₄N₂"], "bonds_to_the_centre": [{"donor": "ring N of C₃H₄N₂", "B3LYP-D4_lengths_Å": [2.034], "ωB97M-V_bond_orders": [0.25]}, {"donor": "H₂O", "B3LYP-D4_lengths_Å": [2.105, 2.106, 2.109, 2.11, 2.111], "ωB97M-V_bond_orders": [0.15, 0.16, 0.15, 0.15, 0.16]}], "ωB97M-V_charges_e": {"Ni": 1.39, "C₃H₄N₂": 0.15, "H₂O, on average": 0.09}, "ωB97M-V_spin_on_the_centre": 1.77, "the_ligands'_movable_protons_are_on": {"ring N": 1}, "most_positive_proton": {"on": "O", "ωB97M-V_charge_e": 0.434, "B3LYP-D4_bond_length_Å": 0.971}, "ωB97M-V_levels_eV": {"highest filled": -9.342, "lowest empty": 0.443}, "ωB97M-V_dipole_D": 2.08, "ωB97M-V_SMD_solvation_energy_kJ_per_mol": -821.0, "B3LYP-D4_zero_point_energy_kJ_per_mol": 516.9, "symmetry_number": 4, "searched": {"relaxations by the learned potential": 528, "constitutions ranked by DFT": 17, "forms that DFT began to relax": 9}, "B3LYP-D4_harmonic_wavenumbers_cm⁻¹": "3i 39 60 74 78 86 96 113 124 133 137 141 153 164 172 199 214 221 264 299 330 332 345 439 447 471 474 480 576 584 591 607 617 624 661 688 760 856 888 933 961 1076 1102 1140 1202 1282 1377 1458 1538 1576 1579 1580 1584 1588 1594 3266 3282 3291 3594 3748 3749 3750 3751 3752 3823 3823 3824 3824 3826", "B3LYP-D4_atoms_Å": "Ni 0.000 0.000 0.000; C -2.089 -2.246 -2.909; C -1.950 -1.166 -2.075; N -0.766 -1.290 -1.373; C -0.198 -2.422 -1.774; N -0.971 -3.023 -2.700; H -2.865 -2.525 -3.617; H -2.615 -0.317 -1.934; H 0.749 -2.824 -1.422; O -0.280 1.679 -1.240; O 0.805 1.283 1.469; O 0.468 -1.581 1.309; O 1.964 -0.147 -0.753; O -1.843 0.363 0.964; H 0.642 -1.281 2.215; H 1.603 1.753 1.174; H 2.342 -1.036 -0.650; H -1.896 -0.069 1.832; H -0.810 2.384 -0.835; H -2.638 0.072 0.489; H 0.196 1.976 1.771; H -0.224 -2.258 1.390; H -0.758 -3.905 -3.163; H -0.704 1.502 -2.096; H 2.025 0.045 -1.703", "its_clusters_with_outer_waters": [{"hydrogen_bonds_given_to_the_outer_waters": 9, "hydrogen_bonds_taken_from_them": 2, "ωB97M-V_charge_on_them_e": 0.49, "B3LYP-D4_bonds_to_the_centre_Å": {"ring N of C₃H₄N₂": [2.049], "H₂O": [2.083, 2.105, 2.107, 2.11, 2.16]}, "ωB97M-V_chemical_potential_less_that_with_no_outer_waters_kJ_per_mol": -14.7}], "the_first_cluster's_B3LYP-D4_atoms_Å": "Ni 0.000 0.000 0.000; C -2.290 -1.771 -3.105; C -1.980 -0.724 -2.272; N -1.008 -1.131 -1.379; C -0.732 -2.397 -1.664; N -1.488 -2.815 -2.701; H -2.995 -1.865 -3.926; H -2.384 0.283 -2.258; H -0.006 -3.024 -1.155; O -0.413 1.737 -1.115; O 0.983 1.066 1.495; O 0.263 -1.718 1.196; O 1.800 -0.179 -1.080; O -1.737 0.493 1.185; H 1.178 -2.063 1.330; H 1.798 0.641 1.858; H 2.483 -0.859 -0.870; H -1.572 0.136 2.092; H -0.676 2.492 -0.550; H -2.565 0.089 0.882; H 1.220 1.999 1.307; H -0.073 -1.501 2.096; H -1.464 -3.747 -3.111; H 0.229 2.073 -1.786; H 2.270 0.685 -0.978; O -1.369 3.295 0.986; H -1.654 2.385 1.220; H -2.179 3.817 0.888; O 1.409 0.294 4.734; H 1.343 1.227 4.991; H 2.112 0.269 4.050; O 1.358 2.478 -3.086; H 1.145 3.173 -3.751; H 1.316 1.609 -3.546; O 2.998 2.332 -0.923; H 2.474 2.862 -0.286; H 2.565 2.498 -1.794; O -0.831 -0.668 3.493; H -1.348 -1.169 4.141; H -0.062 -0.282 3.987; O 1.369 3.752 0.915; H 1.716 4.283 1.648; H 0.390 3.809 0.976; O 4.815 0.746 0.436; H 5.709 1.119 0.467; H 4.275 1.374 -0.098; O 3.215 -0.064 2.588; H 3.127 -1.020 2.374; H 3.878 0.279 1.948; O 0.752 4.423 -4.946; H 0.049 5.026 -4.655; H 1.498 5.005 -5.159; O 4.033 -1.683 -0.539; H 4.553 -2.058 -1.265; H 4.502 -0.862 -0.247; O 2.795 -2.624 1.644; H 3.014 -3.498 2.000; H 3.338 -2.498 0.827; O 1.196 -0.200 -3.797; H 1.364 -0.314 -2.833; H 0.254 -0.406 -3.909"}], "run_times": ["a search by a learned potential (OrbMol-v2, with a cheap continuum), with single points by B3LYP-D4 in C-PCM water in PySCF, 4 runs (3 to 25 atoms): 18 to 422 s each on 8 vCPUs (AMD EPYC, Intel Xeon).", "relaxation of the likeliest forms by B3LYP-D4 in C-PCM water, in PySCF (19 atoms): 481 s on 8 vCPUs (AMD EPYC).", "a search by a learned potential (OrbMol-v2, with a cheap continuum), with single points and forces by B3LYP-D4 in C-PCM water in PySCF, 3 runs (19 to 25 atoms): 189 to 621 s each on 8 vCPUs (AMD EPYC, Intel Xeon).", "relaxation of the likeliest forms by B3LYP-D4 in C-PCM water, in PySCF, 2 runs (3 to 9 atoms): 17 to 33 s each on 4 vCPUs (AMD EPYC).", "vibrations by B3LYP-D4 in C-PCM water, in PySCF, 2 runs (3 to 9 atoms): 5 to 77 s each on 4 vCPUs (AMD EPYC).", "def2-TZVPD single points in PySCF, in four functionals in SMD water, and in ωB97M-V also in C-PCM and a vacuum, 10 runs (3 to 25 atoms): 11 to 1,376 s each on 4 vCPUs (AMD EPYC, Intel Xeon).", "vibrations by B3LYP-D4 in C-PCM water, in PySCF, 2 runs (19 to 25 atoms): 258 to 1,105 s each on 16 vCPUs (AMD EPYC).", "a search of outer waters by a learned potential (OrbMol-v2, with a cheap continuum), 7 runs (45 to 61 atoms): 633 to 1,335 s each on 32 vCPUs (AMD EPYC, Intel Xeon).", "relaxation with outer waters by B3LYP-D4 in C-PCM water, in PySCF, 6 runs (45 to 55 atoms): 362 to 1,260 s each on 16 vCPUs (AMD EPYC, Intel Xeon).", "vibrations with outer waters by B3LYP-D4 in C-PCM water, in PySCF, 17 runs (45 to 61 atoms): 1,220 to 2,219 s each on 32 vCPUs (AMD EPYC, Intel Xeon).", "def2-TZVPD single points in PySCF, in three functionals in SMD water, 6 runs (45 to 55 atoms): 519 to 1,486 s each on 16 vCPUs (AMD EPYC, Intel Xeon).", "relaxation of the likeliest forms by B3LYP-D4 in C-PCM water, in PySCF (25 atoms): 904 s on 16 vCPUs (AMD EPYC).", "relaxation with outer waters by B3LYP-D4 in C-PCM water, in PySCF (61 atoms): 1,523 s on 32 vCPUs (AMD EPYC).", "def2-TZVPD single points in PySCF, in three functionals in SMD water (61 atoms): 1,250 s on 32 vCPUs (AMD EPYC)."]}